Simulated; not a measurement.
{"formula": "Sr2LuFeO6", "space_group": "Fm-3m", "property": "refractive index and optical absorption", "method": {"name": "r²SCAN+U by independent particles, moved to HSE06's gap, without excitons, local fields, phonons or spin–orbit coupling", "program": "dft", "known_error": "We have no test on magnets, and in our tests on 54 other crystals with direct gaps over 1.2 eV, it missed the refractive index measured below the gap by 3% on average."}, "notes": ["In a magnet one shift for all transitions is crude, and those within an ion's own shell, which colour many such crystals, are missing. Its magnetic order, with its orbitals, has less symmetry than the given structure, and so adds to any difference between polarisations. Domains, or warmth, would average that part out.", "r²SCAN puts lutetium's filled 4f level too high, so it may form the valence top here or mix into it, where a real crystal's doesn't.", "The onsets share the error of HSE06's gap. In our tests on 44 magnetic insulators of 3d metals, HSE06 missed the measured gap, mostly an edge of absorption, by 0.7 eV on average, and was usually too wide.", "The remaining notes are on the crystal's structure and ground state.", "In our tests on oxides, the gap in r²SCAN with a U missed measured ones by 0.5 eV on average, and was about as often too wide as too narrow.", "r²SCAN+U can choose the wrong magnetic order, or give one to a crystal that really has none."], "caution": "Some of these results are doubtful; see the notes after them.", "structure": {"cell": {"a": 7.967}, "sites": [["Sr", "8c", 0.25, 0.25, 0.25], ["Lu", "4a", 0, 0, 0], ["Fe", "4b", 0.5, 0.5, 0.5], ["O", "24e", 0.2673, 0, 0]], "relaxed_in": "r²SCAN+U (U = 2.5 eV on Fe)", "starting_structure": "a calculated one from the Alexandria database"}, "values": {"refractive_index_at_long_wavelengths": 2.48, "electronic_permittivity": 6.13, "refractive_index_at_589_nm": 2.79, "abbe_number": null, "onset_of_direct_absorption_at_1_per_μm_eV": 2.73, "onset_above_band_gap_eV": 0.2, "onset_of_direct_absorption_at_10_per_μm_eV": 2.86, "direct_absorption_at_589_nm_per_μm": 0, "efficiency_of_an_ideal_solar_cell_0.5_μm_thick_by_direct_absorption_percent": 7.9}, "ground_state": {"method": "r²SCAN+U", "program": "dft", "energy_above_hull_meV_per_atom": 33, "magnetic_order": "antiferromagnetic"}, "notes_on_the_results": {"notes": ["Every transition is moved up by 1.10 eV, which makes the least direct gap 2.61 eV, as in HSE06. The band gap in HSE06 is 2.53 eV, and without phonons nothing is absorbed between the two.", "The transition across r²SCAN+U's least direct gap is forbidden or nearly so: its Kane energy 2|p|²/m is under 0.01 eV. The first transition at that point whose mean Kane energy is 1 eV or more lies 0.49 eV higher.", "The polarisations' onsets lie close together: their spread, from where one reaches 1 per μm to where all do, is 0.02 eV.", "Up to 10 eV, the mean ε₂, smoothed by 0.1 eV, has peaks of 13 at 3.2 eV, 4.3 at 5.1 eV, 7.1 at 5.9 eV and 4.9 at 9.1 eV.", "The mean index rises by 0.4221 from 656 to 486 nm, for an Abbe number of 4.3, which doesn't count, since the crystal absorbs at or near those wavelengths.", "Sunlight (AM1.5G) offers 5.8 mA/cm² above the band gap of 2.53 eV, of which a film 500 nm thick on a mirror, with no reflection at its front, absorbs 3.9 by direct transitions. With only the radiative loss of a perfect absorber with that gap, a film's efficiency would be 7.9%.", "The order of its spins splits polarisations that the given structure makes alike, so the spread of the onsets is unsure, and the birefringence may owe something to that order."]}, "run_times": {"this_property": ["HSE06 single point (20 atoms, 32 k-points, spin-polarised): 38 s on 16 vCPUs (Intel Xeon).", "r²SCAN+U single point with independent-particle optics (20 atoms, 256 k-points, 194 bands, k·p interpolation between the k-points, spin-polarised): 84 s on 16 vCPUs (Intel Xeon).", "r²SCAN+U single point with independent-particle optics (20 atoms, 256 k-points, 1 k-point for the optics, 68 empty bands, spin-polarised): 32 s on 16 vCPUs (Intel Xeon).", "Together these used 41 vCPU-minutes."]}}